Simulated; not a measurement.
{"formula": "Hf3TiN4", "space_group": "Pm-3m", "property": "phonon spectrum", "method": {"name": "harmonic phonons by finite displacements in r²SCAN", "program": "The DFT code for the forces and phonopy 4.13 for the interpolation, with our own scripts for the force constants and sums", "known_error": "Our tests against measurement had no spectrum whose electrons changed their state."}, "notes": ["Those differ slightly, which adds to the error of any difference between the runs, and can by itself fail a check.", "The values leave out spin–orbit coupling."], "caution": "Some of these results are doubtful; see the notes after them.", "values": {"has_imaginary_modes": null, "highest_frequency_cm-1": null, "mean_frequency_cm-1": null, "zero_point_energy_meV_per_atom": null, "vibrational_entropy_J_per_K_mol_atoms": null, "isochoric_heat_capacity_J_per_K_mol_atoms": null}, "structure": {"cell": {"a": 4.469}, "sites": [["Hf", "3c", 0, 0.5, 0.5], ["Ti", "1a", 0, 0, 0], ["N", "1b", 0.5, 0.5, 0.5], ["N", "3d", 0.5, 0, 0]], "relaxed_in": "r²SCAN", "starting_structure": "an ordered model of a disordered alloy, made by putting other elements into a structure from the Materials Project or the Crystallography Open Database and relaxing it with the learned potential PET-OMat"}, "ground_state": {"method": "r²SCAN", "program": "dft", "energy_above_hull_meV_per_atom": 42, "magnetic_order": "antiferromagnetic"}, "notes_on_the_results": {"notes": ["The spectrum isn't settled, since shifts of the atoms by about 0.003 Å changed the energy or the moments by more than harmonic forces allow.", "So the following numbers, which the forces give all the same, don't count as values. They may be far off, and show neither that the crystal is stable nor that it would distort. They were found by frozen waves at 6 distinct wavevectors, interpolated by phonopy from a superlattice that is at least 8 Å across. Its magnetic state has less symmetry than its space group, as has any distortion that comes with it, which can split modes, and where it makes two kinds of one named point, the softer is listed. The lowest mode is 100 cm⁻¹ at M.", "At Γ the optical modes are at 144 (×2), 144, 177 (×2), 177, 215 (×2), 216, 433, 435 (×2), 507 (×2), 507, 528, 529 (×2), 537 and 538 (×2) cm⁻¹. The whole spectrum's top is 571 cm⁻¹.", "On the zone's boundary, where a wave doubles the cell, the lowest mode at each point is 100 cm⁻¹ at M, 106 cm⁻¹ at X and 109 cm⁻¹ at R. The softest has 100% of its kinetic energy on Hf. Hf moves furthest.", "The sums over the zone give a mean frequency of 327 cm⁻¹, a zero-point energy of 60.8 meV per atom, and at 298 K an entropy of 21.4 and a heat capacity of 19.7 J/(K·mol of atoms). The lowest gap in the spectrum runs from 230 to 403 cm⁻¹.", "The remaining notes are on the crystal's structure and ground state.", "Only some starts reach its moments, and DFT often gives such a metal moments that the real one lacks, so this one's may not be real.", "Relaxing the crystal in its magnetic order failed or led to another order, so its structure is not its own minimum."]}, "run_times": {"this_property": ["r²SCAN single point, 28 runs (spin-polarised): from 25 s (16 atoms, 512 k-points) to 21 min (32 atoms, 256 k-points) on 16 vCPUs, summing to 2.4 h.", "r²SCAN single point, with its SCF unconverged, 2 runs (32 atoms, 256 k-points, spin-polarised): 42 to 94 min each on 16 vCPUs (AMD EPYC).", "r²SCAN single point (32 atoms, 256 k-points, spin-polarised): 46 min on 32 vCPUs (Intel Xeon).", "phonopy, phonon spectrum and thermal properties from given force constants (8 atoms): 1 s on 4 vCPUs (AMD EPYC).", "Together these used 99 vCPU-hours."]}}